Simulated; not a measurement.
{"formula": "CaZn2", "space_group": "Imma", "property": "relaxed structure and ground state", "method": {"name": "optB86b-vdW", "program": "VASP 6.6.1", "in_general": "The crystal is relaxed with density functional theory in VASP, a plane-wave PAW code, using optB86b-vdW, a nonlocal van der Waals functional, with spin. DFT starts from a learned potential's guess (PET-MAD or PET-OMat) where that lies near the starting structure, and from the starting structure too where the guess goes far. A few collinear magnetic orders are tried wherever a moment survives, and the relaxation keeps the starting symmetry unless such an order lowers it. All this is at 0 K, for perfectly ordered crystals, without zero-point energy, spin–orbit coupling or a Hubbard U. VASP gives the energies, forces and stresses, and our own optimiser moves the atoms and the cell, with the stress corrected for the finite cutoff."}, "values": {"volume_Å3_per_atom": 20.49, "density_g_per_cm3": 4.62, "formation_energy_eV_per_atom": -0.334, "band_gap_eV": 0.0, "magnetic_order": "none"}, "structure": {"cell": {"a": 4.517, "b": 7.267, "c": 7.488}, "sites": [["Ca", "4e", 0, 0.25, 0.0512], ["Zn", "8h", 0, 0.0612, 0.6637]], "relaxed_in": "optB86b-vdW", "starting_structure": "a calculated one from the Materials Project", "before_relaxation": {"space_group": "Imma", "cell": {"a": 4.549, "b": 7.343, "c": 7.431}, "sites": [["Ca", "4e", 0, 0.25, 0.0527], ["Zn", "8h", 0, 0.0642, 0.6635]]}}, "notes_on_the_results": {"notes": ["Relaxed CaZn₂: space group Imma, 6 atoms in the primitive cell, 20.49 Å³ per atom, 4.62 g/cm³", "Neighbours: Ca has 12 Zn at 3.09 to 3.31 Å and 4 Ca (2 at 3.71 and 2 at 3.74 Å). Zn has 4 Zn (2 at 2.60, 1 at 2.61 and 1 at 2.74 Å) and 6 Ca at 3.09 to 3.31 Å.", "Formation energy: −0.334 eV per atom, from fcc Ca (space group Fm-3m) and hcp Zn (space group P6_3/mmc).", "Magnetism: no moments. No lower state came from starting with parallel spins.", "Band gap (optB86b-vdW): none, so it is a metal. The density of states at the Fermi level, averaged over about 0.1 eV, is 0.53 per eV per atom."]}, "run_times": {"this_calculation": ["VASP, optB86b-vdW single point, 4 runs (6 atoms): from 30 s (180 k-points, light settings) to 65 s (360 k-points) on 16 vCPUs, summing to 2.9 min.", "The learned potential PET-OMat, finite-difference Hessian to precondition DFT's relaxation, 2 runs (6 atoms): 8 to 9 s each on 4 vCPUs (Intel Xeon).", "VASP, optB86b-vdW relaxation, 2 runs (6 atoms): 2.2 min (160 k-points, 4 steps) and 4.0 min (360 k-points, 3 steps) on 16 vCPUs.", "VASP, optB86b-vdW single point with band energies (6 atoms, 360 k-points, bands at 145 k-points): 94 s on 16 vCPUs (Intel Xeon).", "Together these used 2.9 vCPU-hours."]}}